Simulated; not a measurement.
{"formula": "PtS2", "space_group": "P-3m1", "property": "band gap", "method": {"name": "HSE06, without phonons or spin–orbit coupling, but for the values that name the coupling", "program": "dft", "known_error": "In our tests on nine compounds of Pd, Pt or Ir without moments, none an oxide, fluoride or chloride, HSE06 missed the measured gap by 0.3 eV on average, either way."}, "notes": ["HSE06's band edges were sought on its k-mesh, at points where the ground state's bands lie at or near their edges, and where its own levels pointed to a narrower gap. So a place that symmetry doesn't fix is usually taken from those bands, and is only rough.", "The change that spin–orbit coupling makes to the gap is from HSE06 made self-consistent with it.", "Coordinates of k are in the reciprocal axes of the conventional cell."], "values": {"band_gap_eV": 1.23, "gap_type": "indirect", "valence_top_at": "Γ", "conduction_bottom_at": "near k = (0, 0.28, 0.29)", "least_direct_gap_eV": 1.62, "least_direct_gap_at": "near k = (0, 0.26, 0.28)", "band_gap_with_spin_orbit_eV": 1.3, "least_direct_gap_with_spin_orbit_eV": 1.69}, "measured": ["Measured: band gap 0.95 eV (layer-type structure).", "Measured: band gap 0.95 eV."], "structure": {"cell": {"a": 3.552, "c": 5.127}, "sites": [["Pt", "1a", 0, 0, 0], ["S", "2d", "1/3", "2/3", 0.2391]], "relaxed_in": "r²SCAN+rVV10", "starting_structure": "a measured one from the Crystallography Open Database"}, "ground_state": {"method": "r²SCAN+rVV10", "program": "dft", "energy_above_hull_meV_per_atom": 0, "band_gap_eV": 0.78, "band_gap_with_spin_orbit_eV": 0.83, "magnetic_order": "none"}, "run_times": {"this_property": ["HSE06 single point with band energies, 2 runs (3 atoms, bands at 3 k-points): 5 s (72 k-points) and 23 s (288 k-points) on 16 vCPUs (AMD EPYC).", "HSE06 single point (3 atoms, 288 k-points): 8 s on 16 vCPUs (Intel Xeon).", "HSE06+SOC single point with band energies (3 atoms, 72 k-points, bands at 3 k-points): 25 s on 16 vCPUs (Intel Xeon).", "Together these used 16 vCPU-minutes."]}}